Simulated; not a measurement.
{"formula": "Ba4Ge3S9Cl2", "space_group": "P6_3", "property": "the gap in a hybrid that is tuned to an exact condition in this crystal", "method": {"name": "an optimally tuned hybrid, starting from the crystal as relaxed in r²SCAN+rVV10", "program": "Our DFT code; Quantum ESPRESSO 7.5 and the patched development version 8.0dev_s227 for the tuning; Wannier90 4.0.3", "run_in": "an optimally tuned hybrid with spin–orbit coupling", "in_general": "It is a PBE-based variant of Wing et al.'s hybrid (arXiv:2012.03278). Exact exchange has a share 1/ε∞ at long range. At short range it is tuned until removing an electron from a valence Wannier function costs its level's depth. Elements beyond Ni bring spin–orbit coupling. On 16 simple solids' measured cells, ours missed measured gaps by 0.13 eV on average, 0.4 at worst, allowing for omitted zero-point motion. Quantum ESPRESSO gives the energies, Wannier90 the function, pydefect the images' term and our DFT code the bands. Our own scripts find the share and the function's level and spread, and take spin–orbit coupling and off-mesh edges from a simpler hybrid.", "caveats": ["With r²SCAN's permittivity in place of a hybrid's, this version's gaps lay 0.1 eV under the published method's on average in 16 solids, and 0.3 eV under at most."]}, "notes": ["The crystal as relaxed in r²SCAN+rVV10 was calculated, with no atom moved, in a hybrid based on PBE whose share of exact exchange changes smoothly with the distance between electrons, from one value to another, and is half-way at 1.3 Å. That distance, set by a range parameter of 0.2 per bohr, is held fixed. Quantum ESPRESSO and Wannier90 tuned the share, and our DFT code gave the bands."], "structure": {"cell": {"a": 9.787, "c": 12.058}, "sites": [["Ba", "2b", "1/3", "2/3", 0], ["Ba", "6c", 0.076, 0.3294, 0.6836], ["Ge", "6c", 0.1154, 0.4459, 0.3524], ["S", "6c", 0.0707, 0.7535, 0.9393], ["S", "6c", 0.0863, 0.4241, 0.1738], ["S", "6c", 0.1147, 0.6635, 0.4164], ["Cl", "2a", 0, 0, 0.2196], ["Cl", "2b", "1/3", "2/3", 0.7411]], "relaxed_in": "r²SCAN+rVV10", "starting_structure": "a measured one from the Crystallography Open Database"}, "values": {"band_gap_by_the_optimally_tuned_hybrid_in_eV": 4.62, "excess_of_the_least_direct_gap_over_the_band_gap_by_the_optimally_tuned_hybrid_in_eV": 0.03, "tuned_share_of_exact_exchange_at_short_range_in_%": 32.6, "spread_of_the_Wannier_function_that_it's_tuned_on_in_Å²": 2.28}, "notes_on_the_results": {"notes": ["At long range the share is 23.0%, the inverse of the electronic permittivity, which by perturbation theory in r²SCAN is 4.34, the mean of the principal values 4.34, 4.34 and 4.34.", "The share at short range was tuned on a Wannier function of the topmost isolated valence bands (30 per formula unit). Of the functions nearest to S, which make up 90% of the levels near the valence top, it had the highest mean level in a first trial. Its centre is at S, and its spread is 2.28 Å².", "In exact theory, taking an electron out of the highest filled level costs just that level's depth. A solid's bands are too spread out to show whether a hybrid obeys this, so it is asked of the function. In a cell of 36 atoms, with 0.46 eV added for the hole's periodic images, taking the electron out cost 0.07 eV more than the depth at a share of 29%, and 0.01 eV less than the depth at a share of 33%. A straight line through those gives the tuned share, 32.6%. An error of a tenth in the images' term would move that by 2.3 points.", "Band gap in the tuned hybrid, with spin–orbit coupling: 4.62 eV, indirect, from a point near k = (0.33, 0.21, 0) to Γ. The least direct gap is 4.66 eV, at Γ. Without the coupling the band gap is 4.64 eV. Here k is in the reciprocal axes of the conventional cell."]}, "run_times": {"this_calculation": ["Our DFT code, r²SCAN DFPT permittivity and Born charges with their ground state (36 atoms, 18 k-points, further k-points of its own for the field's response): 82 s on 16 vCPUs (AMD EPYC).", "pydefect, image-charge correction: 3 s on 4 vCPUs (AMD EPYC).", "Our DFT code, PBE-based global hybrid single point with band energies (36 atoms, 2×2×2 k-mesh, bands at 2 k-points): 3.8 min on 32 vCPUs (Intel Xeon).", "Our DFT code, range-separated hybrid single point (36 atoms, 2×2×2 k-mesh): 3.1 min on 32 vCPUs (Intel Xeon).", "Our DFT code, r²SCAN+SOC single point with band energies (36 atoms, 2×2×2 k-mesh, with a search for the band edges over many further k-points): 37 s on 16 vCPUs (AMD EPYC).", "Our DFT code, PBE-based global hybrid+SOC single point with band energies (36 atoms, 2×2×2 k-mesh, bands at 1 k-point): 42 min on 32 vCPUs (AMD EPYC)."]}}